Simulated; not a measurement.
{"material": "InBi on H-terminated diamond(110)", "family": "contacts to diamond", "design": {"semiconductor": "diamond", "face": "(110)", "contact": "InBi", "termination": "H"}, "name": "InBi on H-terminated diamond(110)", "semiconductor": "diamond", "semiconductor_face": "(110)", "contact": "InBi", "contact_structure": "relaxed from COD 9008957", "contact_space_group": "P4/nmm", "spin": "none, so any magnetic order is left out", "terminating_element": "H", "segregated_element": null, "method": "Periodic cells of alternating semiconductor and contact, each with two interfaces and its own orientation of the contact, which takes the strain. The learned potential PET-MAD chose each cell's endings and arrangement. Our DFT code then relaxed all but the semiconductor's middle in r²SCAN (PAW, 480 eV). A barrier joins r²SCAN's Fermi level to the bulk's HSE06 band edges through the electrostatic potential in that middle, with spin–orbit coupling in the valence edge. It and the interface energy are means of the cell's two interfaces. The interface energy is against the bulk semiconductor and the strained contact, whose strain energy is the learned potential's, at the chemical potentials given, which are in the middle of any range that is left free, and against the pure element for any added atoms. That with no reservoir has each cell at the potentials that favour it least, of those that the two crystals allow. A relaxation has settled once its forces are under 0.12 eV/Å and the next step promises under 0.03 eV, or once they are under 0.35 eV/Å and two steps have gained under 0.03 eV.", "check_against_measurements": {"summary": "This method failed its comparison with measurements on such contacts. Against published hole barriers of 38 contacts on bare or terminated diamond, it was 0.62 eV off (root mean square), and 0.31 eV too high on average. The difference between two contacts or terminations was 0.66 eV off, which ties with the 0.67 eV of predicting none. Compounds and interface energies are unchecked. That comparison came before terminated faces were made to keep their order, and a rerun of most of those cases was no better. The calculated gap is 5.30 eV, against a measured 5.47 (as quoted by Baumann and Nemanich, Journal of Applied Physics 83, 2072, 1998). So these values are this method's, and aren't known to be a real contact's.", "properties": {}}, "notes": ["the interface energy includes the added atoms' binding, against their own gas or crystal, so it can be negative", "every interface is clean and at 0 K; the search lets the outer 3 to 4 Å of each crystal mix, which for a reactive metal can take up most or all of the contact, as that may be only 11 Å thick", "the search is short and can miss the lowest arrangement, and the barriers have no image lowering or band bending", "the k-mesh is shifted to leave out the zone's centre, so states at a band's very edge aren't sampled; a negative barrier means that the Fermi level lies in the band, and its size is rough", "VASP supplied the band edges' small steps from the k-mesh to the true extrema, and the spin–orbit shift", "each face has one terminating atom for each of its outer atoms, and the search favoured arrangements that keep that layer on it under the contact"], "caution": "Some of these results are doubtful; see the notes after them.", "electron_barrier_eV": 4.89, "hole_barrier_eV": 0.41, "hse06_band_gap_eV": 5.3, "interface_energy_J_per_m2": -0.43, "interface_energy_with_no_reservoir_J_per_m2": -0.42, "values_are": "means over the cells", "cells_without_a_result": 0, "barrier_standard_error_eV": 0.08, "barrier_standard_error_is": "from the 0.14 eV by which such a contact's cells usually scatter", "chemical_potentials_against_the_elements_eV": {"C": 0.0, "In": -0.03, "Bi": -0.03}, "cells": [{"contact_face": "(101)", "contact_strains_percent": [3.6, -1.5], "area_angstrom2": 35.9, "formula": "C112H16Bi8In8", "electron_barrier_eV": 4.88, "hole_barrier_eV": 0.42, "interface_energy_J_per_m2": -0.54, "k_mesh": [6, 4, 1], "largest_force_eV_per_angstrom": 0.141, "relaxation_settled": true, "thickest_mixed_layer_angstrom": 0.0, "contact_atoms": 16, "contact_atoms_over_3.6_angstrom_from_the_semiconductors": 16, "structure_from_the_learned_potential": {"lattice_angstrom": [[5.035, 0.0, 0.0], [0.0, 7.121, 0.0], [-1.389, 3.164, 35.647]], "species": ["In", "Bi", "In", "Bi", "H", "H", "H", "H", "H", "H", "H", "H", "C", "C", "C", "C", "C", "C", "C", "C", "C", "C", "C", "C", "C", "C", "C", "C", "C", "C", "C", "C", "C", "C", "C", "C", "C", "C", "C", "C", "C", "C", "C", "C", "C", "C", "C", "C", "C", "C", "C", "C", "C", "C", "C", "C", "C", "C", "C", "C", "C", "C", "C", "C", "C", "C", "C", "C", "C", "C", "C", "C", "C", "C", "C", "C", "C", "C", "C", "C", "C", "C", "C", "C", "C", "C", "C", "C", "C", "C", "C", "C", "C", "C", "C", "C", "C", "C", "C", "C", "C", "C", "C", "C", "C", "C", "C", "C", "C", "C", "C", "C", "C", "C", "C", "C", "C", "C", "C", "C", "C", "C", "C", "C", "H", "H", "H", "H", "H", "H", "H", "H", "Bi", "In", "Bi", "In", "In", "Bi", "Bi", "In", "In", "Bi", "Bi", "In"], "cartesian_positions_angstrom": [[1.415, 3.48, -13.466], [1.4, 0.403, -13.046], [3.921, 1.675, -12.084], [3.928, 4.69, -12.161], [5.032, 2.985, -9.064], [1.26, 5.024, -9.066], [2.525, 6.55, -9.077], [5.027, 6.543, -9.068], [1.275, 1.458, -9.072], [2.511, 2.984, -9.064], [3.785, 5.038, -9.048], [3.775, 1.473, -9.055], [2.523, 0.016, -8.154], [1.258, 4.431, -8.149], [5.039, 3.578, -8.147], [1.266, 0.869, -8.151], [5.039, 0.018, -8.151], [3.779, 0.867, -8.144], [3.781, 4.43, -8.141], [2.517, 3.58, -8.147], [2.525, 6.227, -6.922], [1.264, 5.345, -6.922], [5.037, 6.227, -6.921], [3.778, 1.784, -6.92], [1.263, 1.781, -6.922], [2.52, 2.668, -6.918], [5.039, 2.665, -6.92], [3.781, 5.342, -6.917], [5.037, 7.121, -5.659], [2.52, 7.122, -5.665], [2.52, 3.562, -5.658], [1.261, 0.89, -5.66], [3.778, 0.892, -5.66], [1.262, 4.452, -5.658], [3.779, 4.451, -5.658], [5.037, 3.56, -5.661], [5.037, 6.233, -4.401], [1.259, 5.345, -4.401], [1.262, 1.781, -4.404], [2.52, 6.232, -4.406], [2.517, 2.672, -4.4], [3.774, 1.783, -4.401], [5.037, 2.668, -4.403], [3.78, 5.342, -4.4], [0.0, 0.0, -3.147], [3.777, 4.451, -3.147], [0.0, 3.561, -3.147], [3.777, 0.89, -3.147], [2.518, 0.0, -3.147], [1.259, 4.451, -3.147], [2.518, 3.561, -3.147], [1.259, 0.89, -3.147], [1.259, 1.78, -1.888], [0.0, 6.231, -1.888], [1.259, 5.341, -1.888], [0.0, 2.67, -1.888], [3.777, 1.78, -1.888], [2.518, 6.231, -1.888], [3.777, 5.341, -1.888], [2.518, 2.67, -1.888], [2.518, 3.561, -0.629], [1.259, 0.89, -0.629], [2.518, 0.0, -0.629], [1.259, 4.451, -0.629], [0.0, 3.561, -0.629], [3.777, 0.89, -0.629], [0.0, 0.0, -0.629], [3.777, 4.451, -0.629], [3.777, 5.341, 0.629], [2.518, 2.67, 0.629], [3.777, 1.78, 0.629], [2.518, 6.231, 0.629], [1.259, 5.341, 0.629], [0.0, 2.67, 0.629], [1.259, 1.78, 0.629], [0.0, 6.231, 0.629], [0.0, 0.0, 1.888], [3.777, 4.451, 1.888], [0.0, 3.561, 1.888], [3.777, 0.89, 1.888], [2.518, 0.0, 1.888], [1.259, 4.451, 1.888], [2.518, 3.561, 1.888], [1.259, 0.89, 1.888], [1.259, 1.78, 3.147], [0.0, 6.231, 3.147], [1.259, 5.341, 3.147], [0.0, 2.67, 3.147], [3.777, 1.78, 3.147], [2.518, 6.231, 3.147], [3.777, 5.341, 3.147], [2.518, 2.67, 3.147], [0.002, 3.559, 4.403], [1.259, 0.891, 4.401], [1.264, 4.445, 4.403], [0.001, -0.003, 4.4], [2.519, -0.002, 4.405], [3.779, 0.889, 4.4], [2.521, 3.555, 4.407], [3.776, 4.445, 4.403], [5.033, 2.667, 5.662], [1.259, 1.777, 5.663], [1.26, 5.341, 5.661], [3.773, 1.775, 5.66], [2.517, 2.668, 5.663], [-0.001, 6.228, 5.656], [3.775, 5.338, 5.661], [2.518, 6.23, 5.662], [5.038, 3.564, 6.918], [1.261, 4.444, 6.918], [1.261, 0.879, 6.919], [-0.001, -0.001, 6.916], [3.778, 0.883, 6.923], [3.78, 4.446, 6.924], [2.521, 3.561, 6.922], [2.521, -0.002, 6.923], [0.002, 2.646, 8.14], [1.258, 5.357, 8.15], [3.78, 1.799, 8.149], [1.258, 1.797, 8.146], [-0.0, 6.212, 8.144], [3.776, 5.36, 8.152], [2.517, 6.209, 8.149], [2.52, 2.648, 8.153], [0.006, 3.251, 9.05], [0.007, 6.811, 9.057], [3.78, 1.195, 9.059], [1.243, 1.205, 9.065], [2.518, 6.799, 9.067], [1.26, 4.762, 9.068], [2.524, 3.231, 9.078], [3.783, 4.766, 9.07], [0.011, 6.656, 12.254], [0.026, 2.547, 12.161], [2.546, 3.826, 13.111], [2.536, 0.753, 13.539], [0.031, 6.262, 15.273], [-0.009, 3.222, 15.574], [2.555, 0.35, 16.564], [2.524, 4.424, 16.959], [0.051, 2.961, 18.758], [0.036, 7.044, 19.159], [2.582, 4.158, 20.144], [2.554, 1.124, 20.457]]}, "structure_relaxed_in_r2scan": {"lattice_angstrom": [[5.035, 0.0, 0.0], [0.0, 7.121, 0.0], [-1.384, 3.187, 35.76]], "species": ["In", "Bi", "In", "Bi", "H", "H", "H", "H", "H", "H", "H", "H", "C", "C", "C", "C", "C", "C", "C", "C", "C", "C", "C", "C", "C", "C", "C", "C", "C", "C", "C", "C", "C", "C", "C", "C", "C", "C", "C", "C", "C", "C", "C", "C", "C", "C", "C", "C", "C", "C", "C", "C", "C", "C", "C", "C", "C", "C", "C", "C", "C", "C", "C", "C", "C", "C", "C", "C", "C", "C", "C", "C", "C", "C", "C", "C", "C", "C", "C", "C", "C", "C", "C", "C", "C", "C", "C", "C", "C", "C", "C", "C", "C", "C", "C", "C", "C", "C", "C", "C", "C", "C", "C", "C", "C", "C", "C", "C", "C", "C", "C", "C", "C", "C", "C", "C", "C", "C", "C", "C", "C", "C", "C", "C", "H", "H", "H", "H", "H", "H", "H", "H", "Bi", "In", "Bi", "In", "In", "Bi", "Bi", "In", "In", "Bi", "Bi", "In"], "cartesian_positions_angstrom": [[1.402, 3.431, -13.462], [1.395, 0.32, -12.893], [3.916, 1.68, -12.031], [3.917, 4.711, -12.173], [5.035, 2.987, -9.076], [1.26, 5.025, -9.072], [2.521, 6.548, -9.074], [5.036, 6.551, -9.076], [1.261, 1.468, -9.074], [2.521, 2.99, -9.08], [3.776, 5.022, -9.068], [3.777, 1.463, -9.076], [2.519, 0.02, -8.156], [1.26, 4.432, -8.155], [5.036, 3.579, -8.157], [1.26, 0.874, -8.158], [5.036, 0.02, -8.157], [3.778, 0.871, -8.154], [3.777, 4.43, -8.151], [2.518, 3.577, -8.159], [2.52, 6.227, -6.925], [1.26, 5.344, -6.926], [5.037, 6.228, -6.926], [3.777, 1.786, -6.926], [1.26, 1.785, -6.926], [2.518, 2.668, -6.927], [5.037, 2.669, -6.925], [3.779, 5.345, -6.923], [5.036, 7.12, -5.665], [2.517, 7.12, -5.663], [2.518, 3.559, -5.665], [1.259, 0.891, -5.665], [3.777, 0.891, -5.666], [1.26, 4.45, -5.665], [3.777, 4.45, -5.665], [5.037, 3.56, -5.663], [5.037, 6.23, -4.406], [1.261, 5.34, -4.408], [1.258, 1.78, -4.407], [2.519, 6.231, -4.404], [2.517, 2.669, -4.406], [3.778, 1.78, -4.406], [5.036, 2.67, -4.406], [3.777, 5.34, -4.407], [0.0, 0.0, -3.147], [3.777, 4.451, -3.147], [0.0, 3.561, -3.147], [3.777, 0.89, -3.147], [2.518, 0.0, -3.147], [1.259, 4.451, -3.147], [2.518, 3.561, -3.147], [1.259, 0.89, -3.147], [1.259, 1.78, -1.888], [0.0, 6.231, -1.888], [1.259, 5.341, -1.888], [0.0, 2.67, -1.888], [3.777, 1.78, -1.888], [2.518, 6.231, -1.888], [3.777, 5.341, -1.888], [2.518, 2.67, -1.888], [2.518, 3.561, -0.629], [1.259, 0.89, -0.629], [2.518, 0.0, -0.629], [1.259, 4.451, -0.629], [0.0, 3.561, -0.629], [3.777, 0.89, -0.629], [0.0, 0.0, -0.629], [3.777, 4.451, -0.629], [3.777, 5.341, 0.629], [2.518, 2.67, 0.629], [3.777, 1.78, 0.629], [2.518, 6.231, 0.629], [1.259, 5.341, 0.629], [0.0, 2.67, 0.629], [1.259, 1.78, 0.629], [0.0, 6.231, 0.629], [0.0, 0.0, 1.888], [3.777, 4.451, 1.888], [0.0, 3.561, 1.888], [3.777, 0.89, 1.888], [2.518, 0.0, 1.888], [1.259, 4.451, 1.888], [2.518, 3.561, 1.888], [1.259, 0.89, 1.888], [1.259, 1.78, 3.147], [0.0, 6.231, 3.147], [1.259, 5.341, 3.147], [0.0, 2.67, 3.147], [3.777, 1.78, 3.147], [2.518, 6.231, 3.147], [3.777, 5.341, 3.147], [2.518, 2.67, 3.147], [0.001, 3.56, 4.407], [1.26, 0.89, 4.406], [1.26, 4.45, 4.406], [0.001, -0.001, 4.406], [2.519, -0.001, 4.406], [3.777, 0.89, 4.407], [2.52, 3.561, 4.408], [3.778, 4.451, 4.406], [5.036, 2.671, 5.666], [1.26, 1.78, 5.665], [1.261, 5.34, 5.665], [3.777, 1.78, 5.665], [2.518, 2.671, 5.666], [0.002, 6.232, 5.665], [3.778, 5.341, 5.665], [2.52, 6.232, 5.665], [5.039, 3.564, 6.927], [1.262, 4.448, 6.926], [1.26, 0.888, 6.926], [0.001, 0.004, 6.925], [3.778, 0.889, 6.927], [3.779, 4.447, 6.927], [2.52, 3.563, 6.928], [2.519, 0.005, 6.927], [0.003, 2.65, 8.156], [1.261, 5.359, 8.158], [3.78, 1.798, 8.16], [1.262, 1.797, 8.16], [0.003, 6.212, 8.153], [3.779, 5.36, 8.157], [2.52, 6.212, 8.156], [2.52, 2.652, 8.159], [0.0, 3.246, 9.074], [0.003, 6.805, 9.07], [3.783, 1.205, 9.078], [1.262, 1.203, 9.077], [2.519, 6.807, 9.072], [1.259, 4.769, 9.078], [2.519, 3.243, 9.078], [3.776, 4.772, 9.078], [0.019, 6.601, 12.169], [0.025, 2.495, 12.009], [2.545, 3.85, 12.842], [2.538, 0.774, 13.471], [0.04, 6.278, 15.218], [-0.016, 3.204, 15.699], [2.574, 0.5, 16.481], [2.522, 4.555, 16.979], [0.05, 2.866, 18.81], [0.011, 6.902, 19.292], [2.583, 4.213, 20.114], [2.537, 1.13, 20.548]]}}, {"contact_face": "(100)", "contact_strains_percent": [3.6, -0.1], "area_angstrom2": 53.8, "formula": "C168H24Bi14In11", "electron_barrier_eV": 4.89, "hole_barrier_eV": 0.4, "interface_energy_J_per_m2": -0.39, "rough_electron_barriers_at_the_semiconductors_upper_and_lower_faces_from_the_field_in_its_middle_eV": [4.98, 4.81], "k_mesh": [6, 4, 1], "largest_force_eV_per_angstrom": 0.111, "relaxation_settled": true, "thickest_mixed_layer_angstrom": 0.0, "contact_atoms": 25, "contact_atoms_over_3.6_angstrom_from_the_semiconductors": 25, "structure_from_the_learned_potential": {"lattice_angstrom": [[5.035, 0.0, 0.0], [0.0, 10.682, 0.0], [-2.519, 2.587, 38.259]], "species": ["Bi", "Bi", "In", "In", "Bi", "Bi", "H", "H", "H", "H", "H", "H", "H", "H", "H", "H", "H", "H", "C", "C", "C", "C", "C", "C", "C", "C", "C", "C", "C", "C", "C", "C", "C", "C", "C", "C", "C", "C", "C", "C", "C", "C", "C", "C", "C", "C", "C", "C", "C", "C", "C", "C", "C", "C", "C", "C", "C", "C", "C", "C", "C", "C", "C", "C", "C", "C", "C", "C", "C", "C", "C", "C", "C", "C", "C", "C", "C", "C", "C", "C", "C", "C", "C", "C", "C", "C", "C", "C", "C", "C", "C", "C", "C", "C", "C", "C", "C", "C", "C", "C", "C", "C", "C", "C", "C", "C", "C", "C", "C", "C", "C", "C", "C", "C", "C", "C", "C", "C", "C", "C", "C", "C", "C", "C", "C", "C", "C", "C", "C", "C", "C", "C", "C", "C", "C", "C", "C", "C", "C", "C", "C", "C", "C", "C", "C", "C", "C", "C", "C", "C", "C", "C", "C", "C", "C", "C", "C", "C", "C", "C", "C", "C", "C", "C", "C", "C", "C", "C", "C", "C", "C", "C", "C", "C", "C", "C", "C", "C", "C", "C", "C", "C", "C", "C", "C", "C", "H", "H", "H", "H", "H", "H", "H", "H", "H", "H", "H", "H", "In", "Bi", "Bi", "Bi", "In", "In", "Bi", "In", "In", "Bi", "Bi", "Bi", "Bi", "In", "In", "In", "In", "Bi", "Bi"], "cartesian_positions_angstrom": [[3.097, 7.706, -15.339], [2.9, 2.366, -15.324], [0.717, 5.601, -15.094], [0.357, 0.29, -15.124], [0.584, 8.436, -13.629], [0.378, 3.051, -13.591], [5.036, 10.365, -10.32], [1.254, 1.211, -10.327], [3.787, 8.321, -10.314], [2.515, 10.365, -10.32], [1.259, 8.321, -10.315], [2.507, 3.247, -10.321], [3.79, 4.761, -10.325], [3.776, 1.198, -10.321], [2.519, 6.812, -10.317], [0.002, 6.817, -10.313], [1.259, 4.753, -10.309], [-0.012, 3.252, -10.315], [5.036, 9.77, -9.404], [3.779, 8.919, -9.401], [1.258, 8.918, -9.402], [1.252, 1.798, -9.406], [2.518, 9.769, -9.404], [3.776, 5.357, -9.409], [1.256, 5.36, -9.401], [5.033, 6.213, -9.404], [3.771, 1.797, -9.408], [2.512, 2.649, -9.406], [2.516, 6.21, -9.406], [-0.007, 2.651, -9.403], [-0.004, 10.683, -8.178], [1.26, 8.006, -8.176], [1.256, 0.884, -8.178], [2.516, 10.682, -8.177], [3.774, 8.006, -8.173], [2.517, 7.122, -8.179], [3.774, 0.885, -8.179], [1.254, 4.445, -8.177], [3.772, 4.446, -8.177], [2.513, 3.564, -8.179], [5.035, 7.125, -8.176], [5.031, 3.562, -8.176], [-0.001, 9.789, -6.92], [2.516, 9.79, -6.918], [1.258, 8.898, -6.92], [1.254, 1.778, -6.923], [2.518, 6.23, -6.922], [3.772, 1.777, -6.922], [2.514, 2.67, -6.92], [1.258, 5.34, -6.922], [5.034, 6.232, -6.918], [3.775, 8.898, -6.915], [-0.005, 2.668, -6.92], [3.776, 5.339, -6.92], [-0.002, 10.682, -5.664], [2.514, 10.683, -5.663], [1.256, 0.894, -5.664], [1.26, 8.01, -5.664], [1.257, 4.452, -5.664], [2.52, 7.12, -5.664], [3.774, 0.891, -5.664], [2.516, 3.562, -5.663], [3.778, 4.45, -5.664], [5.036, 7.12, -5.661], [0.001, 3.558, -5.664], [3.779, 8.011, -5.657], [1.261, 1.777, -4.404], [3.778, 1.78, -4.406], [5.035, 9.791, -4.406], [2.518, 6.228, -4.406], [3.778, 5.338, -4.405], [1.257, 5.339, -4.406], [1.261, 8.903, -4.407], [2.52, 9.793, -4.406], [-0.001, 6.23, -4.404], [3.777, 8.902, -4.403], [0.004, 2.668, -4.406], [2.517, 2.669, -4.406], [0.0, 7.121, -3.147], [3.777, 4.451, -3.147], [0.0, 0.0, -3.147], [3.777, 8.011, -3.147], [0.0, 3.561, -3.147], [3.777, 0.89, -3.147], [2.518, 7.121, -3.147], [1.259, 4.451, -3.147], [2.518, 0.0, -3.147], [1.259, 8.011, -3.147], [2.518, 3.561, -3.147], [1.259, 0.89, -3.147], [1.259, 8.902, -1.888], [0.0, 6.231, -1.888], [1.259, 1.78, -1.888], [0.0, 9.792, -1.888], [1.259, 5.341, -1.888], [0.0, 2.67, -1.888], [3.777, 8.902, -1.888], [2.518, 6.231, -1.888], [3.777, 1.78, -1.888], [2.518, 9.792, -1.888], [3.777, 5.341, -1.888], [2.518, 2.67, -1.888], [2.518, 0.0, -0.629], [1.259, 8.011, -0.629], [2.518, 3.561, -0.629], [1.259, 0.89, -0.629], [2.518, 7.121, -0.629], [1.259, 4.451, -0.629], [0.0, 0.0, -0.629], [3.777, 8.011, -0.629], [0.0, 3.561, -0.629], [3.777, 0.89, -0.629], [0.0, 7.121, -0.629], [3.777, 4.451, -0.629], [3.777, 1.78, 0.629], [2.518, 9.792, 0.629], [3.777, 5.341, 0.629], [2.518, 2.67, 0.629], [3.777, 8.902, 0.629], [2.518, 6.231, 0.629], [1.259, 1.78, 0.629], [0.0, 9.792, 0.629], [1.259, 5.341, 0.629], [0.0, 2.67, 0.629], [1.259, 8.902, 0.629], [0.0, 6.231, 0.629], [0.0, 3.561, 1.888], [3.777, 0.89, 1.888], [0.0, 7.121, 1.888], [3.777, 4.451, 1.888], [0.0, 0.0, 1.888], [3.777, 8.011, 1.888], [2.518, 3.561, 1.888], [1.259, 0.89, 1.888], [2.518, 7.121, 1.888], [1.259, 4.451, 1.888], [2.518, 0.0, 1.888], [1.259, 8.011, 1.888], [1.259, 5.341, 3.147], [0.0, 2.67, 3.147], [1.259, 8.902, 3.147], [0.0, 6.231, 3.147], [1.259, 1.78, 3.147], [0.0, 9.792, 3.147], [3.777, 5.341, 3.147], [2.518, 2.67, 3.147], [3.777, 8.902, 3.147], [2.518, 6.231, 3.147], [3.777, 1.78, 3.147], [2.518, 9.792, 3.147], [-0.001, 7.119, 4.406], [2.516, 7.123, 4.407], [3.777, 8.012, 4.407], [-0.003, 0.001, 4.408], [2.518, 3.562, 4.407], [3.775, 4.453, 4.406], [2.516, 0.001, 4.407], [-0.001, 3.561, 4.407], [1.259, 4.452, 4.404], [1.256, 8.012, 4.408], [3.775, 0.893, 4.405], [1.256, 0.892, 4.406], [2.516, 6.23, 5.668], [-0.001, 6.228, 5.666], [1.258, 5.344, 5.665], [2.518, 9.788, 5.664], [3.779, 8.905, 5.666], [1.257, 8.906, 5.663], [1.26, 1.786, 5.663], [-0.0, 2.669, 5.665], [3.775, 1.786, 5.663], [3.774, 5.345, 5.666], [0.0, 9.792, 5.666], [2.518, 2.67, 5.664], [1.259, 4.433, 6.893], [-0.0, 3.585, 6.887], [1.26, 7.994, 6.891], [3.776, 7.993, 6.893], [2.52, 0.018, 6.893], [2.518, 3.583, 6.89], [1.262, 0.871, 6.89], [3.78, 0.868, 6.888], [3.776, 4.434, 6.895], [0.003, 0.019, 6.894], [2.517, 7.142, 6.895], [0.001, 7.141, 6.893], [1.259, 5.033, 7.807], [-0.004, 2.989, 7.802], [2.512, 10.114, 7.814], [1.262, 1.472, 7.802], [3.779, 1.469, 7.801], [3.775, 5.036, 7.807], [3.782, 8.591, 7.806], [1.263, 8.592, 7.805], [0.006, 6.552, 7.813], [2.516, 2.988, 7.807], [0.001, 10.102, 7.806], [2.516, 6.539, 7.807], [0.417, 3.055, 10.792], [0.455, 8.562, 11.142], [2.926, 4.838, 11.738], [0.426, 0.42, 12.69], [2.977, 7.789, 12.57], [2.944, 1.988, 13.048], [0.426, 4.429, 13.78], [0.438, 6.864, 15.546], [0.412, 1.198, 15.688], [2.956, 8.565, 15.462], [2.93, 3.186, 15.819], [0.368, 10.026, 18.226], [0.433, 4.899, 18.072], [2.953, 6.58, 17.846], [2.895, 1.025, 18.016], [0.372, 6.783, 20.49], [0.47, 1.457, 20.484], [2.854, 8.548, 20.232], [3.008, 3.223, 20.195]]}, "structure_relaxed_in_r2scan": {"lattice_angstrom": [[5.035, 0.0, 0.0], [0.0, 10.682, 0.0], [-2.325, 2.518, 38.291]], "species": ["Bi", "Bi", "In", "In", "Bi", "Bi", "H", "H", "H", "H", "H", "H", "H", "H", "H", "H", "H", "H", "C", "C", "C", "C", "C", "C", "C", "C", "C", "C", "C", "C", "C", "C", "C", "C", "C", "C", "C", "C", "C", "C", "C", "C", "C", "C", "C", "C", "C", "C", "C", "C", "C", "C", "C", "C", "C", "C", "C", "C", "C", "C", "C", "C", "C", "C", "C", "C", "C", "C", "C", "C", "C", "C", "C", "C", "C", "C", "C", "C", "C", "C", "C", "C", "C", "C", "C", "C", "C", "C", "C", "C", "C", "C", "C", "C", "C", "C", "C", "C", "C", "C", "C", "C", "C", "C", "C", "C", "C", "C", "C", "C", "C", "C", "C", "C", "C", "C", "C", "C", "C", "C", "C", "C", "C", "C", "C", "C", "C", "C", "C", "C", "C", "C", "C", "C", "C", "C", "C", "C", "C", "C", "C", "C", "C", "C", "C", "C", "C", "C", "C", "C", "C", "C", "C", "C", "C", "C", "C", "C", "C", "C", "C", "C", "C", "C", "C", "C", "C", "C", "C", "C", "C", "C", "C", "C", "C", "C", "C", "C", "C", "C", "C", "C", "C", "C", "C", "C", "H", "H", "H", "H", "H", "H", "H", "H", "H", "H", "H", "H", "In", "Bi", "Bi", "Bi", "In", "In", "Bi", "In", "In", "Bi", "Bi", "Bi", "Bi", "In", "In", "In", "In", "Bi", "Bi"], "cartesian_positions_angstrom": [[2.981, 7.661, -15.185], [2.886, 2.355, -15.254], [1.123, 5.218, -15.202], [0.492, 0.33, -15.047], [0.496, 8.602, -13.5], [0.277, 2.992, -13.477], [5.041, 10.361, -10.332], [1.256, 1.208, -10.336], [3.778, 8.332, -10.334], [2.518, 10.363, -10.335], [1.261, 8.328, -10.333], [2.523, 3.241, -10.337], [3.777, 4.764, -10.333], [3.78, 1.207, -10.334], [2.517, 6.807, -10.336], [0.007, 6.805, -10.334], [1.258, 4.762, -10.332], [0.004, 3.243, -10.328], [5.038, 9.77, -9.414], [3.779, 8.921, -9.415], [1.261, 8.919, -9.415], [1.26, 1.799, -9.418], [2.519, 9.771, -9.417], [3.78, 5.36, -9.418], [1.261, 5.357, -9.417], [5.04, 6.213, -9.417], [3.778, 1.799, -9.416], [2.52, 2.651, -9.418], [2.519, 6.212, -9.42], [0.001, 2.65, -9.412], [-0.0, 10.684, -8.184], [1.262, 8.008, -8.185], [1.259, 0.887, -8.186], [2.518, 10.683, -8.186], [3.778, 8.007, -8.185], [2.52, 7.122, -8.187], [3.776, 0.886, -8.185], [1.262, 4.447, -8.185], [3.78, 4.448, -8.187], [2.521, 3.563, -8.188], [5.038, 7.125, -8.187], [5.038, 3.564, -8.185], [0.002, 9.791, -6.922], [2.52, 9.792, -6.923], [1.261, 8.9, -6.923], [1.26, 1.78, -6.924], [2.518, 6.23, -6.925], [3.779, 1.78, -6.924], [2.52, 2.67, -6.926], [1.258, 5.341, -6.926], [5.035, 6.232, -6.926], [3.778, 8.899, -6.923], [0.002, 2.671, -6.924], [3.778, 5.34, -6.926], [0.004, 10.682, -5.663], [2.52, 10.682, -5.664], [1.262, 0.891, -5.666], [1.26, 8.01, -5.665], [1.257, 4.453, -5.666], [2.519, 7.12, -5.668], [3.779, 0.888, -5.666], [2.515, 3.56, -5.667], [3.775, 4.451, -5.666], [5.037, 7.12, -5.667], [-0.001, 3.56, -5.665], [3.778, 8.01, -5.664], [1.258, 1.78, -4.407], [3.776, 1.778, -4.408], [5.037, 9.791, -4.405], [2.521, 6.232, -4.407], [3.779, 5.34, -4.406], [1.26, 5.342, -4.406], [1.26, 8.901, -4.406], [2.52, 9.79, -4.406], [0.001, 6.232, -4.407], [3.779, 8.9, -4.406], [-0.001, 2.67, -4.405], [2.518, 2.671, -4.407], [0.0, 7.121, -3.147], [3.777, 4.451, -3.147], [0.0, 0.0, -3.147], [3.777, 8.011, -3.147], [0.0, 3.561, -3.147], [3.777, 0.89, -3.147], [2.518, 7.121, -3.147], [1.259, 4.451, -3.147], [2.518, 0.0, -3.147], [1.259, 8.011, -3.147], [2.518, 3.561, -3.147], [1.259, 0.89, -3.147], [1.259, 8.902, -1.888], [0.0, 6.231, -1.888], [1.259, 1.78, -1.888], [0.0, 9.792, -1.888], [1.259, 5.341, -1.888], [0.0, 2.67, -1.888], [3.777, 8.902, -1.888], [2.518, 6.231, -1.888], [3.777, 1.78, -1.888], [2.518, 9.792, -1.888], [3.777, 5.341, -1.888], [2.518, 2.67, -1.888], [2.518, 0.0, -0.629], [1.259, 8.011, -0.629], [2.518, 3.561, -0.629], [1.259, 0.89, -0.629], [2.518, 7.121, -0.629], [1.259, 4.451, -0.629], [0.0, 0.0, -0.629], [3.777, 8.011, -0.629], [0.0, 3.561, -0.629], [3.777, 0.89, -0.629], [0.0, 7.121, -0.629], [3.777, 4.451, -0.629], [3.777, 1.78, 0.629], [2.518, 9.792, 0.629], [3.777, 5.341, 0.629], [2.518, 2.67, 0.629], [3.777, 8.902, 0.629], [2.518, 6.231, 0.629], [1.259, 1.78, 0.629], [0.0, 9.792, 0.629], [1.259, 5.341, 0.629], [0.0, 2.67, 0.629], [1.259, 8.902, 0.629], [0.0, 6.231, 0.629], [0.0, 3.561, 1.888], [3.777, 0.89, 1.888], [0.0, 7.121, 1.888], [3.777, 4.451, 1.888], [0.0, 0.0, 1.888], [3.777, 8.011, 1.888], [2.518, 3.561, 1.888], [1.259, 0.89, 1.888], [2.518, 7.121, 1.888], [1.259, 4.451, 1.888], [2.518, 0.0, 1.888], [1.259, 8.011, 1.888], [1.259, 5.341, 3.147], [0.0, 2.67, 3.147], [1.259, 8.902, 3.147], [0.0, 6.231, 3.147], [1.259, 1.78, 3.147], [0.0, 9.792, 3.147], [3.777, 5.341, 3.147], [2.518, 2.67, 3.147], [3.777, 8.902, 3.147], [2.518, 6.231, 3.147], [3.777, 1.78, 3.147], [2.518, 9.792, 3.147], [-0.0, 7.121, 4.406], [2.517, 7.12, 4.406], [3.775, 8.012, 4.406], [0.002, 0.0, 4.406], [2.517, 3.56, 4.406], [3.776, 4.451, 4.406], [2.518, -0.001, 4.406], [-0.001, 3.56, 4.405], [1.258, 4.45, 4.405], [1.259, 8.012, 4.407], [3.778, 0.891, 4.405], [1.26, 0.892, 4.406], [2.518, 6.226, 5.666], [0.0, 6.227, 5.668], [1.26, 5.343, 5.667], [2.516, 9.79, 5.669], [3.776, 8.906, 5.668], [1.258, 8.906, 5.666], [1.257, 1.784, 5.667], [-0.001, 2.668, 5.666], [3.777, 1.782, 5.667], [3.777, 5.343, 5.668], [-0.0, 9.79, 5.667], [2.518, 2.665, 5.667], [1.26, 4.43, 6.897], [0.0, 3.581, 6.891], [1.26, 7.994, 6.895], [3.777, 7.993, 6.898], [2.517, 0.02, 6.9], [2.519, 3.578, 6.897], [1.256, 0.872, 6.897], [3.777, 0.87, 6.898], [3.777, 4.43, 6.898], [-0.001, 0.018, 6.9], [2.518, 7.141, 6.895], [0.002, 7.14, 6.898], [1.26, 5.021, 7.815], [0.0, 2.984, 7.807], [2.517, 10.108, 7.816], [1.252, 1.464, 7.816], [3.78, 1.464, 7.815], [3.779, 5.023, 7.815], [3.774, 8.584, 7.816], [1.259, 8.588, 7.811], [0.004, 6.545, 7.814], [2.52, 2.984, 7.814], [0.003, 10.109, 7.818], [2.515, 6.55, 7.814], [0.439, 2.995, 10.621], [0.426, 8.606, 11.094], [2.953, 4.862, 11.672], [0.44, 0.483, 12.664], [2.946, 7.873, 12.589], [2.961, 2.044, 13.048], [0.422, 4.491, 13.678], [0.398, 6.944, 15.474], [0.438, 1.134, 15.787], [2.912, 8.709, 15.443], [2.949, 3.027, 15.872], [0.403, 9.974, 18.276], [0.397, 4.92, 17.919], [2.931, 6.673, 17.848], [2.931, 1.004, 18.189], [0.428, 6.637, 20.435], [0.419, 1.344, 20.584], [2.829, 8.518, 20.36], [2.895, 3.225, 20.325]]}}, {"contact_face": "(110)", "contact_strains_percent": [3.6, -5.8], "area_angstrom2": 35.9, "formula": "C104H16Bi10In8", "electron_barrier_eV": 4.9, "hole_barrier_eV": 0.4, "interface_energy_J_per_m2": -0.36, "rough_electron_barriers_at_the_semiconductors_upper_and_lower_faces_from_the_field_in_its_middle_eV": [4.95, 4.85], "k_mesh": [6, 4, 1], "largest_force_eV_per_angstrom": 0.156, "relaxation_settled": true, "thickest_mixed_layer_angstrom": 0.0, "contact_atoms": 18, "contact_atoms_over_3.6_angstrom_from_the_semiconductors": 18, "structure_from_the_learned_potential": {"lattice_angstrom": [[5.035, 0.0, 0.0], [0.0, 7.121, 0.0], [2.405, -0.035, 36.337]], "species": ["In", "In", "Bi", "Bi", "H", "H", "H", "H", "H", "H", "H", "H", "C", "C", "C", "C", "C", "C", "C", "C", "C", "C", "C", "C", "C", "C", "C", "C", "C", "C", "C", "C", "C", "C", "C", "C", "C", "C", "C", "C", "C", "C", "C", "C", "C", "C", "C", "C", "C", "C", "C", "C", "C", "C", "C", "C", "C", "C", "C", "C", "C", "C", "C", "C", "C", "C", "C", "C", "C", "C", "C", "C", "C", "C", "C", "C", "C", "C", "C", "C", "C", "C", "C", "C", "C", "C", "C", "C", "C", "C", "C", "C", "C", "C", "C", "C", "C", "C", "C", "C", "C", "C", "C", "C", "C", "C", "C", "C", "C", "C", "C", "C", "C", "C", "C", "C", "H", "H", "H", "H", "H", "H", "H", "H", "Bi", "Bi", "In", "In", "Bi", "Bi", "In", "In", "Bi", "Bi", "In", "In", "Bi", "Bi"], "cartesian_positions_angstrom": [[3.817, 1.165, -13.625], [3.822, 4.719, -13.598], [1.757, 6.514, -12.405], [0.834, 2.927, -12.381], [1.264, 1.467, -9.067], [1.26, 5.028, -9.07], [2.509, 2.984, -9.062], [3.79, 1.469, -9.065], [0.004, 6.541, -9.064], [2.518, 6.551, -9.06], [3.778, 5.028, -9.062], [0.002, 2.982, -9.065], [1.261, 0.875, -8.149], [2.516, 3.583, -8.149], [1.257, 4.434, -8.153], [3.782, 0.871, -8.151], [0.005, 0.019, -8.152], [2.52, 0.025, -8.145], [3.778, 4.431, -8.147], [0.001, 3.578, -8.15], [2.522, 6.229, -6.921], [2.521, 2.669, -6.922], [1.263, 1.785, -6.92], [3.779, 1.784, -6.924], [0.002, 6.227, -6.924], [1.263, 5.345, -6.923], [3.779, 5.343, -6.919], [0.002, 2.667, -6.92], [2.518, 3.562, -5.663], [2.521, 7.123, -5.664], [1.261, 4.454, -5.662], [0.004, 3.561, -5.662], [1.262, 0.891, -5.662], [0.006, 7.119, -5.664], [3.779, 4.45, -5.661], [3.782, 0.889, -5.666], [1.263, 5.344, -4.403], [1.261, 1.781, -4.404], [3.778, 1.78, -4.406], [2.52, 2.671, -4.405], [3.778, 5.34, -4.403], [2.522, 6.234, -4.406], [0.001, 6.231, -4.405], [0.002, 2.67, -4.406], [0.0, 0.0, -3.147], [3.777, 4.451, -3.147], [0.0, 3.561, -3.147], [3.777, 0.89, -3.147], [2.518, 0.0, -3.147], [1.259, 4.451, -3.147], [2.518, 3.561, -3.147], [1.259, 0.89, -3.147], [1.259, 1.78, -1.888], [0.0, 6.231, -1.888], [1.259, 5.341, -1.888], [0.0, 2.67, -1.888], [3.777, 1.78, -1.888], [2.518, 6.231, -1.888], [3.777, 5.341, -1.888], [2.518, 2.67, -1.888], [2.518, 3.561, -0.629], [1.259, 0.89, -0.629], [2.518, 0.0, -0.629], [1.259, 4.451, -0.629], [0.0, 3.561, -0.629], [3.777, 0.89, -0.629], [0.0, 0.0, -0.629], [3.777, 4.451, -0.629], [3.777, 5.341, 0.629], [2.518, 2.67, 0.629], [3.777, 1.78, 0.629], [2.518, 6.231, 0.629], [1.259, 5.341, 0.629], [0.0, 2.67, 0.629], [1.259, 1.78, 0.629], [0.0, 6.231, 0.629], [0.0, 0.0, 1.888], [3.777, 4.451, 1.888], [0.0, 3.561, 1.888], [3.777, 0.89, 1.888], [2.518, 0.0, 1.888], [1.259, 4.451, 1.888], [2.518, 3.561, 1.888], [1.259, 0.89, 1.888], [1.259, 1.78, 3.147], [0.0, 6.231, 3.147], [1.259, 5.341, 3.147], [0.0, 2.67, 3.147], [3.777, 1.78, 3.147], [2.518, 6.231, 3.147], [3.777, 5.341, 3.147], [2.518, 2.67, 3.147], [3.771, 0.89, 4.405], [1.256, 4.452, 4.404], [2.513, 3.562, 4.402], [-0.005, -0.0, 4.404], [-0.003, 3.564, 4.402], [2.512, -0.002, 4.407], [3.772, 4.449, 4.402], [1.254, 0.892, 4.406], [3.772, 1.786, 5.664], [1.252, 5.341, 5.666], [2.512, 2.671, 5.662], [-0.006, 2.672, 5.663], [-0.008, 6.224, 5.66], [1.253, 1.787, 5.665], [3.771, 5.335, 5.668], [2.514, 6.222, 5.664], [-0.008, 0.016, 6.889], [-0.004, 3.576, 6.897], [3.768, 0.869, 6.888], [2.512, 3.575, 6.899], [1.254, 4.43, 6.897], [3.771, 4.427, 6.901], [2.508, 0.016, 6.889], [1.25, 0.872, 6.891], [-0.008, 6.54, 7.803], [2.514, 2.981, 7.816], [-0.006, 2.974, 7.808], [1.258, 5.028, 7.811], [3.772, 1.468, 7.803], [2.509, 6.531, 7.797], [1.25, 1.476, 7.801], [3.77, 5.021, 7.818], [3.278, 2.888, 11.15], [4.202, 6.54, 11.16], [1.223, 4.712, 12.319], [1.219, 1.16, 12.42], [4.295, 2.986, 14.16], [3.198, 6.428, 14.165], [1.224, 1.139, 15.768], [1.229, 4.702, 15.827], [4.382, 6.505, 17.555], [3.11, 2.891, 17.551], [1.201, 4.669, 19.281], [1.214, 1.145, 19.31], [4.279, 2.925, 20.949], [3.146, 6.443, 20.933]]}, "structure_relaxed_in_r2scan": {"lattice_angstrom": [[5.035, 0.0, 0.0], [0.0, 7.121, 0.0], [2.429, -0.059, 35.803]], "species": ["In", "In", "Bi", "Bi", "H", "H", "H", "H", "H", "H", "H", "H", "C", "C", "C", "C", "C", "C", "C", "C", "C", "C", "C", "C", "C", "C", "C", "C", "C", "C", "C", "C", "C", "C", "C", "C", "C", "C", "C", "C", "C", "C", "C", "C", "C", "C", "C", "C", "C", "C", "C", "C", "C", "C", "C", "C", "C", "C", "C", "C", "C", "C", "C", "C", "C", "C", "C", "C", "C", "C", "C", "C", "C", "C", "C", "C", "C", "C", "C", "C", "C", "C", "C", "C", "C", "C", "C", "C", "C", "C", "C", "C", "C", "C", "C", "C", "C", "C", "C", "C", "C", "C", "C", "C", "C", "C", "C", "C", "C", "C", "C", "C", "C", "C", "C", "C", "H", "H", "H", "H", "H", "H", "H", "H", "Bi", "Bi", "In", "In", "Bi", "Bi", "In", "In", "Bi", "Bi", "In", "In", "Bi", "Bi"], "cartesian_positions_angstrom": [[3.816, 1.192, -13.285], [3.812, 4.753, -13.294], [1.817, 6.531, -12.075], [0.774, 2.978, -12.076], [1.256, 1.463, -9.074], [1.264, 5.02, -9.075], [2.523, 2.983, -9.078], [3.77, 1.462, -9.078], [-0.005, 6.546, -9.072], [2.513, 6.544, -9.069], [3.784, 5.018, -9.077], [0.005, 2.979, -9.072], [1.254, 0.87, -8.156], [2.523, 3.575, -8.16], [1.264, 4.427, -8.157], [3.772, 0.87, -8.16], [-0.004, 0.018, -8.154], [2.513, 0.018, -8.152], [3.782, 4.427, -8.158], [0.005, 3.575, -8.155], [2.519, 6.225, -6.925], [2.517, 2.666, -6.928], [1.258, 1.783, -6.926], [3.775, 1.78, -6.927], [-0.002, 6.223, -6.927], [1.259, 5.342, -6.928], [3.775, 5.338, -6.926], [-0.002, 2.664, -6.925], [2.519, 3.556, -5.665], [2.515, 7.12, -5.664], [1.262, 4.45, -5.667], [0.002, 3.559, -5.664], [1.255, 0.888, -5.666], [-0.004, 7.119, -5.667], [3.778, 4.449, -5.662], [3.774, 0.891, -5.663], [1.257, 5.339, -4.408], [1.257, 1.778, -4.408], [3.775, 1.781, -4.405], [2.515, 2.669, -4.405], [3.775, 5.342, -4.405], [2.515, 6.231, -4.406], [-0.0, 6.232, -4.407], [-0.0, 2.67, -4.406], [0.0, 0.0, -3.147], [3.777, 4.451, -3.147], [0.0, 3.561, -3.147], [3.777, 0.89, -3.147], [2.518, 0.0, -3.147], [1.259, 4.451, -3.147], [2.518, 3.561, -3.147], [1.259, 0.89, -3.147], [1.259, 1.78, -1.888], [0.0, 6.231, -1.888], [1.259, 5.341, -1.888], [0.0, 2.67, -1.888], [3.777, 1.78, -1.888], [2.518, 6.231, -1.888], [3.777, 5.341, -1.888], [2.518, 2.67, -1.888], [2.518, 3.561, -0.629], [1.259, 0.89, -0.629], [2.518, 0.0, -0.629], [1.259, 4.451, -0.629], [0.0, 3.561, -0.629], [3.777, 0.89, -0.629], [0.0, 0.0, -0.629], [3.777, 4.451, -0.629], [3.777, 5.341, 0.629], [2.518, 2.67, 0.629], [3.777, 1.78, 0.629], [2.518, 6.231, 0.629], [1.259, 5.341, 0.629], [0.0, 2.67, 0.629], [1.259, 1.78, 0.629], [0.0, 6.231, 0.629], [0.0, 0.0, 1.888], [3.777, 4.451, 1.888], [0.0, 3.561, 1.888], [3.777, 0.89, 1.888], [2.518, 0.0, 1.888], [1.259, 4.451, 1.888], [2.518, 3.561, 1.888], [1.259, 0.89, 1.888], [1.259, 1.78, 3.147], [0.0, 6.231, 3.147], [1.259, 5.341, 3.147], [0.0, 2.67, 3.147], [3.777, 1.78, 3.147], [2.518, 6.231, 3.147], [3.777, 5.341, 3.147], [2.518, 2.67, 3.147], [3.781, 0.891, 4.407], [1.259, 4.453, 4.408], [2.517, 3.561, 4.405], [0.004, -0.0, 4.406], [-0.0, 3.562, 4.404], [2.521, 0.0, 4.405], [3.776, 4.453, 4.408], [1.262, 0.892, 4.407], [3.778, 1.786, 5.667], [1.26, 5.35, 5.667], [2.518, 2.668, 5.668], [0.001, 2.671, 5.668], [0.001, 6.234, 5.671], [1.258, 1.784, 5.669], [3.777, 5.35, 5.667], [2.518, 6.235, 5.672], [0.005, 0.026, 6.9], [-0.004, 3.583, 6.898], [3.781, 0.876, 6.9], [2.514, 3.584, 6.894], [1.255, 4.437, 6.897], [3.773, 4.437, 6.896], [2.522, 0.023, 6.905], [1.264, 0.878, 6.904], [0.006, 6.552, 7.817], [2.514, 2.988, 7.811], [-0.005, 2.989, 7.815], [1.255, 5.031, 7.814], [3.782, 1.467, 7.819], [2.523, 6.551, 7.822], [1.264, 1.47, 7.822], [3.772, 5.03, 7.814], [3.218, 2.937, 10.979], [4.262, 6.493, 10.981], [1.222, 4.714, 12.202], [1.222, 1.156, 12.194], [4.306, 2.932, 13.919], [3.173, 6.496, 13.922], [1.212, 1.141, 15.56], [1.223, 4.712, 15.539], [4.517, 6.464, 17.373], [2.951, 2.936, 17.363], [1.209, 4.689, 19.186], [1.22, 1.138, 19.164], [4.295, 2.905, 20.795], [3.16, 6.475, 20.797]]}}], "notes_on_the_results": {"notes": ["at hole barriers under 0.59 eV the Fermi level is inside r²SCAN's own valence band, whose holes may hold the barrier up"]}, "run_times": ["structure search with the learned potential PET-MAD, 3 runs (138 to 217 atoms): 1,209 to 1,837 s each on 16 vCPUs (AMD EPYC, Intel Xeon).", "r²SCAN relaxation in our DFT code, 3 runs (138 to 217 atoms): 178 to 325 s each on 16 vCPUs (AMD EPYC).", "r²SCAN single point in our DFT code, 3 runs (138 to 217 atoms): 155 to 1,112 s each on 16 vCPUs (AMD EPYC, Intel Xeon)."]}